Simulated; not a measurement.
{"formula": "ZnFe2O4", "space_group": "R3m", "property": "Bader charges", "method": {"name": "r²SCAN+U (U = 2.5 eV on Fe), with Bader's analysis of the density", "program": "our DFT code", "known_error": "In our tests on over 100 crystals, our DFT code's and VASP's mean charges of an element differed by 0.01 e in the median, and by about 0.3 e at most, in perchlorates, where our DFT code's match a calculation with all the electrons."}, "notes": ["Sites are numbered by element in the order of the structure's list, and are given only where an element's atoms differ by 0.05 e or more.", "A Bader charge is not an oxidation state: in a salt it's usually smaller, and in an alloy it also counts how the atoms share the space.", "Our own script averages the atoms' charges, and gives any maximum of the density on a bond between two like atoms of a non-metal or metalloid to those atoms.", "The remaining notes are on the crystal's structure and ground state.", "In our tests on oxides, the gap in r²SCAN with a U missed measured ones by 0.5 eV on average, and was about as often too wide as too narrow.", "r²SCAN+U can choose the wrong magnetic order, or give one to a crystal that really has none."], "values": {"mean_charges_e": {"Zn": 1.35, "Fe": 1.9, "O": -1.29}, "charges_of_unlike_sites_e": {"Fe1": 1.84, "Fe2": 1.92}, "mean_basin_volumes_Å3": {"Zn": 9.5, "Fe": 8.0, "O": 12.3}}, "structure": {"cell": {"a": 5.965, "c": 14.586}, "sites": [["Zn", "3a", 0, 0, 0], ["Zn", "3a", 0, 0, 0.377], ["Fe", "3a", 0, 0, 0.6214], ["Fe", "9b", 0.1686, 0.8314, 0.8316], ["O", "3a", 0, 0, 0.2411], ["O", "3a", 0, 0, 0.7537], ["O", "9b", 0.1556, 0.8444, 0.0891], ["O", "9b", 0.1733, 0.8267, 0.5767]], "relaxed_in": "r²SCAN+U (U = 2.5 eV on Fe)", "starting_structure": "a calculated one from the Materials Project"}, "ground_state": {"method": "r²SCAN+U", "program": "our DFT code", "energy_above_hull_meV_per_atom": 18, "magnetic_order": "ferrimagnetic"}, "notes_on_the_results": {"notes": ["The remaining notes are on the crystal's structure and ground state.", "The crystal lies 18 meV per atom above another structure of this formula, one from the Materials Project in space group Fd-3m."]}, "run_times": {"this_property": ["Our DFT code, r²SCAN+U single point with Bader charges (14 atoms, 7×7×7 k-mesh, spin-polarised): 29 s on 16 vCPUs (AMD EPYC)."]}}